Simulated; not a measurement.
{"material": "amorphous SiO₂/largely crystalline HfO₂ with an oxide layer of 50% Dy and 50% Zr, at 10.9×10¹⁴ cations/cm²", "family": "thinner and thicker dipole layers between amorphous silica and largely crystalline hafnia", "design": {"dopant": "Dy", "codopant": "Zr", "share": 50, "cations": 12}, "added_cations_1e14_per_cm2": {"Dy": 5.44, "Zr": 5.44}, "method": "Learned potentials made this structure. NEP89 quenched the two films, and PET-MAD relaxed them, and then, with every mass set to 25 u, melted the middle of the stack at 5000 K, held it at 3200 K for 4.5 ps, cooled it to 1400 K in 9 ps and then to 100 K, and relaxed it. r²SCAN in our DFT code at 500 eV (PAW, Γ point, dipole correction) then relaxed it for up to 12 steps, towards 0.12 eV/Å. Atoms tagged 0 stayed where the potentials put them, and those tagged 2 moved as one body. The undoped stacks' and crystalline oxides' values were calculated beforehand in our DFT code, with the same PAW files. A threshold shift is the vacuum step of a blank, which is the same stack with a layer of HfO₂, less this stack's. The learned potential is poor for open 4f shells, so it melted Y in place of Dy, and only the DFT relaxation tells the two apart. There Dy is trivalent, with its 4f electrons held in the core, so their levels are left out of the gap. The blank's layer has as many cations as this one. What HSE06 adds to the blank is taken from a blank with eight. No cell was tested for whether bonds still join the silica to the hafnia.", "check_against_measurements": "At this dose the method failed its check. With La, Al and Y, mean shifts from the blank were 0.37 V off, where predicting no shift gives 0.29, though the three came out in the measured order. From the stack with no layer, which wasn't the check's zero, they were 0.20 V off. The measured values were interpolated or scaled from other doses, and the other elements and quantities are unchecked at this one. Measured with Dy alone, in other stacks: about −0.25 V from a 1 nm cap, of which an unknown share reached the interface (Van Elshocht et al., Journal of Vacuum Science and Technology B 27, 209, 2009). No measured shift was compared for Zr.", "limits": "There is no silicon channel, gate metal or fixed charge, and the layer was put at the interface by hand. The potentials have no explicit long-range electrostatics. PET-MAD's energies favour large dipoles more than r²SCAN's do, so it probably exaggerates differences between layers. The slab's free faces can set its gap. The melt's height is fixed by an assumed volume for each oxide, which the added thickness mostly repeats.", "note": "This is one small glass. Its step scatters from glass to glass by 0.6 to 1.2 V, depending on the layer, so only the mean of many is a prediction. A state's shares are as our DFT code divides it among the atoms, and another division would give other shares.", "caution": "Some of these results are doubtful; see the notes after them.", "zero_of_the_shifts": "The blank only adds HfO₂ to HfO₂, which should shift nothing, yet its vacuum step lies 0.41 ± 0.05 V from that of the stack with no layer, for an unknown cause. So the zero of these shifts is unsure by about that much, and those from the blank were mostly more negative than the measured ones. This layer's mean shift is negative from the blank and positive from the stack with no layer, so the calculation doesn't show which way it moves a threshold.", "threshold_shift_of_all_cells_V": {"mean": -0.297, "standard_error": 0.068, "cells": 128, "mean_from_the_stack_with_no_layer": 0.113}, "r2SCAN": {"vacuum_step_hafnia_less_silica_eV": -0.944, "slab_gap_eV": 4.213, "highest_filled_state_shares": {"O": 0.94, "Si": 0.0, "Hf": 0.06, "Dy": 0.0, "Zr": 0.0}, "lowest_empty_state_shares": {"O": 0.36, "Si": 0.0, "Hf": 0.11, "Dy": 0.07, "Zr": 0.46}, "threshold_shift_V": -1.127, "largest_force_left_eV_per_angstrom": 0.069, "dopants": {"Dy": {"effective_coordination_number": 5.31, "oxygen_bond_angstrom": 2.249, "share_of_its_oxygens_on_Si": 0.41, "share_of_its_oxygens_on_Hf": 0.48}, "Zr": {"effective_coordination_number": 5.33, "oxygen_bond_angstrom": 2.087, "share_of_its_oxygens_on_Si": 0.38, "share_of_its_oxygens_on_Hf": 0.46}}, "Si_O_Si_bridges": 39, "oxygens_on_one_Si": 18, "O_O_bonds": 0}, "structure_from_the_learned_potentials": {"cell_angstrom": [10.5, 10.5, 31.0], "elements": "O O O Si O O Si Si O O O O O O Si O O Si Si O O O Si O O Si Si Si Si O O O Si Si O O O O O O O O O Si O Si O O O O O O Si Si Si O Si O Si O Si O O Si O Si Si O O O O O O O Hf Hf O O O Hf O O O Hf O Hf Hf O O O O Hf O Hf O O Hf O Hf O Hf O O Hf O Hf O O O O O O Hf O O O O Hf Hf Hf O O O O O Hf O Hf O O O Hf Hf Hf O O Hf O Hf O O O O O O O O O Dy O O Zr Dy Dy O O Dy O Dy O O O O O Dy O O O O Zr Zr Zr Zr O Zr O O", "tags": "010101000100110001111001111100000010100001110011001100111000000011110011212111122111122221111111211112222122122221112211222111121211211221221121111111111111111111111111111111111", "positions_angstrom": [[1.491, 1.993, 8.996], [3.866, 5.545, 11.472], [9.067, 2.102, 5.49], [4.032, 9.079, 12.187], [9.126, 8.83, 7.648], [1.207, 5.989, 12.012], [10.117, 4.784, 8.372], [3.852, 3.66, 6.659], [1.049, 8.034, 7.715], [4.41, 8.541, 10.68], [8.272, 7.332, 5.648], [5.706, 0.946, 8.217], [7.326, 2.36, 9.614], [0.52, 10.101, 9.189], [5.2, 6.271, 7.274], [8.322, 10.027, 5.453], [3.523, 3.583, 8.219], [0.636, 1.006, 9.958], [2.385, 5.765, 10.894], [1.902, 4.386, 10.141], [9.16, 10.17, 11.872], [2.605, 4.09, 5.747], [10.39, 8.672, 8.65], [2.944, 2.372, 13.285], [7.656, 8.006, 11.773], [10.095, 2.672, 15.128], [5.996, 10.305, 14.33], [8.676, 2.968, 10.277], [1.323, 4.971, 6.122], [8.034, 4.657, 5.844], [4.728, 7.453, 6.268], [4.507, 6.543, 8.721], [7.152, 0.854, 8.968], [3.943, 8.838, 6.564], [2.35, 7.1, 9.933], [4.949, 4.838, 6.569], [9.546, 4.416, 9.912], [9.481, 3.463, 7.668], [6.614, 1.457, 5.771], [8.233, 0.871, 7.749], [0.058, 4.29, 5.382], [7.443, 10.071, 9.927], [3.693, 0.15, 12.092], [3.715, 7.811, 9.382], [1.112, 4.947, 7.75], [1.286, 8.006, 6.102], [9.724, 1.754, 10.186], [3.494, 2.393, 10.676], [4.82, 10.1, 6.137], [6.773, 6.34, 7.535], [8.255, 3.262, 11.799], [9.579, 8.202, 10.006], [9.26, 3.594, 6.051], [5.319, 1.043, 6.627], [2.628, 3.089, 9.465], [2.932, 8.133, 12.862], [2.856, 1.509, 11.914], [9.29, 6.03, 7.733], [9.034, 8.709, 6.023], [0.013, 8.662, 5.374], [8.076, 6.075, 6.651], [2.578, 8.879, 5.714], [1.52, 6.485, 5.625], [8.101, 0.973, 6.126], [5.354, 9.192, 13.225], [1.502, 8.405, 17.004], [8.467, 9.106, 10.888], [3.02, 5.099, 14.076], [3.565, 8.89, 8.143], [4.25, 2.17, 6.231], [1.372, 1.028, 11.418], [6.333, 1.389, 14.092], [6.875, 5.4, 24.92], [4.5, 3.579, 20.71], [4.163, 5.638, 25.02], [4.658, 9.422, 21.189], [3.231, 4.969, 16.614], [2.714, 6.645, 22.074], [2.02, 9.838, 17.67], [4.279, 1.735, 25.059], [8.187, 0.286, 25.062], [7.944, 8.869, 18.2], [5.288, 7.551, 20.873], [9.494, 8.854, 21.365], [8.276, 7.589, 15.33], [6.944, 7.328, 24.233], [1.381, 3.594, 23.45], [5.241, 7.35, 25.452], [10.46, 3.518, 25.039], [5.831, 5.598, 19.571], [0.644, 10.109, 21.675], [2.725, 2.698, 20.173], [3.936, 1.858, 16.313], [9.557, 7.226, 18.416], [8.339, 1.362, 22.69], [5.53, 9.437, 19.109], [9.537, 9.108, 24.855], [7.964, 6.263, 17.682], [4.404, 5.653, 21.087], [8.813, 10.348, 20.275], [9.484, 1.776, 20.992], [8.003, 8.086, 25.626], [8.29, 6.21, 23.088], [9.153, 5.137, 24.613], [5.67, 1.984, 23.626], [1.491, 10.243, 19.767], [2.693, 2.144, 23.977], [4.873, 5.425, 23.205], [0.114, 5.865, 19.633], [2.309, 5.05, 24.456], [2.958, 0.027, 25.219], [8.462, 9.041, 23.144], [6.365, 3.906, 23.471], [9.57, 3.714, 20.904], [3.411, 9.749, 22.844], [6.207, 0.118, 21.452], [10.236, 6.797, 25.099], [4.152, 8.964, 24.689], [6.42, 7.438, 18.929], [5.131, 5.515, 16.342], [4.61, 3.685, 25.534], [5.471, 0.045, 25.179], [7.998, 3.325, 24.518], [8.406, 7.26, 20.313], [0.158, 7.204, 21.858], [9.226, 5.538, 21.359], [2.826, 8.78, 20.266], [9.364, 1.829, 24.396], [7.934, 2.051, 19.69], [0.185, 0.38, 25.006], [1.978, 3.761, 21.613], [7.19, 0.269, 19.018], [6.807, 0.145, 23.553], [1.691, 7.123, 20.385], [2.917, 5.634, 19.677], [2.856, 7.378, 24.915], [1.666, 0.248, 23.486], [3.318, 0.716, 20.025], [1.272, 6.855, 23.708], [5.777, 8.799, 23.286], [0.323, 1.871, 22.882], [10.477, 5.094, 23.044], [0.814, 8.824, 23.822], [0.789, 1.605, 19.981], [7.082, 4.312, 21.706], [5.317, 10.18, 15.778], [2.058, 7.958, 15.567], [7.54, 0.856, 17.067], [4.988, 4.784, 13.072], [5.098, 3.722, 14.97], [0.051, 5.959, 14.358], [1.914, 6.722, 13.927], [4.161, 10.472, 17.64], [6.349, 3.503, 19.543], [10.147, 2.969, 13.513], [5.563, 6.403, 14.471], [8.578, 1.282, 13.085], [9.606, 1.098, 15.118], [9.749, 4.887, 12.506], [1.869, 7.271, 18.111], [1.046, 3.014, 15.774], [7.523, 9.696, 14.225], [0.218, 8.585, 19.637], [7.99, 5.677, 13.555], [8.67, 9.724, 16.158], [10.373, 8.54, 16.949], [5.253, 7.182, 17.364], [5.554, 1.588, 18.375], [10.472, 5.769, 17.064], [2.965, 3.198, 15.166], [5.983, 2.195, 16.313], [1.72, 5.129, 17.976], [8.994, 5.687, 15.717], [2.163, 3.294, 18.441], [7.163, 7.542, 13.687], [8.894, 3.636, 15.701], [6.174, 4.005, 17.246]]}, "structure_after_r2SCAN": {"cell_angstrom": [10.5, 10.5, 31.0], "elements": "O O O Si O O Si Si O O O O O O Si O O Si Si O O O Si O O Si Si Si Si O O O Si Si O O O O O O O O O Si O Si O O O O O O Si Si Si O Si O Si O Si O O Si O Si Si O O O O O O O Hf Hf O O O Hf O O O Hf O Hf Hf O O O O Hf O Hf O O Hf O Hf O Hf O O Hf O Hf O O O O O O Hf O O O O Hf Hf Hf O O O O O Hf O Hf O O O Hf Hf Hf O O Hf O Hf O O O O O O O O O Dy O O Zr Dy Dy O O Dy O Dy O O O O O Dy O O O O Zr Zr Zr Zr O Zr O O", "tags": "010101000100110001111001111100000010100001110011001100111000000011110011212111122111122221111111211112222122122221112211222111121211211221221121111111111111111111111111111111111", "positions_angstrom": [[1.491, 1.993, 8.996], [3.944, 5.529, 11.334], [9.067, 2.102, 5.49], [4.163, 9.072, 12.117], [9.126, 8.83, 7.648], [1.294, 6.012, 11.954], [10.117, 4.784, 8.372], [3.852, 3.66, 6.659], [1.049, 8.034, 7.715], [4.536, 8.528, 10.612], [8.272, 7.332, 5.648], [5.706, 0.946, 8.217], [7.35, 2.357, 9.616], [0.476, 10.122, 9.17], [5.2, 6.271, 7.274], [8.322, 10.027, 5.453], [3.523, 3.583, 8.219], [0.643, 1.004, 9.972], [2.446, 5.77, 10.831], [1.898, 4.393, 10.111], [9.277, 10.091, 11.786], [2.605, 4.09, 5.747], [10.39, 8.672, 8.65], [3.033, 2.273, 13.252], [7.677, 7.956, 11.677], [10.306, 2.655, 14.952], [6.199, 10.317, 14.19], [8.681, 2.994, 10.293], [1.323, 4.971, 6.122], [8.034, 4.657, 5.844], [4.728, 7.453, 6.268], [4.507, 6.543, 8.721], [7.152, 0.854, 8.968], [3.943, 8.838, 6.564], [2.374, 7.132, 9.907], [4.949, 4.838, 6.569], [9.554, 4.425, 9.903], [9.481, 3.463, 7.668], [6.614, 1.457, 5.771], [8.233, 0.871, 7.749], [0.058, 4.29, 5.382], [7.469, 10.07, 9.915], [3.794, 0.128, 11.963], [3.749, 7.821, 9.375], [1.112, 4.947, 7.75], [1.286, 8.006, 6.102], [9.752, 1.785, 10.29], [3.509, 2.393, 10.644], [4.82, 10.1, 6.137], [6.773, 6.34, 7.535], [8.252, 3.308, 11.801], [9.606, 8.138, 9.973], [9.26, 3.594, 6.051], [5.319, 1.043, 6.627], [2.626, 3.089, 9.46], [3.082, 8.099, 12.76], [2.919, 1.463, 11.869], [9.29, 6.03, 7.733], [9.034, 8.709, 6.023], [0.013, 8.662, 5.374], [8.076, 6.075, 6.651], [2.578, 8.879, 5.714], [1.52, 6.485, 5.625], [8.101, 0.973, 6.126], [5.494, 9.224, 13.124], [1.76, 8.447, 16.814], [8.504, 9.066, 10.838], [3.19, 5.036, 13.895], [3.565, 8.89, 8.143], [4.25, 2.17, 6.231], [1.428, 0.97, 11.398], [6.563, 1.393, 13.937], [7.171, 5.436, 24.696], [4.804, 3.602, 20.466], [4.459, 5.674, 24.796], [4.964, 9.429, 20.978], [3.441, 5.017, 16.433], [3.018, 6.695, 21.866], [2.28, 9.875, 17.468], [4.576, 1.771, 24.835], [8.483, 0.322, 24.838], [8.227, 8.892, 17.997], [5.593, 7.563, 20.666], [9.784, 8.892, 21.154], [8.442, 7.58, 15.235], [7.24, 7.364, 24.01], [1.677, 3.63, 23.227], [5.537, 7.386, 25.229], [10.757, 3.554, 24.815], [6.085, 5.628, 19.321], [0.93, 10.158, 21.457], [3.027, 2.732, 19.95], [4.201, 1.883, 16.179], [9.844, 7.277, 18.227], [8.638, 1.391, 22.468], [5.816, 9.461, 18.911], [9.833, 9.144, 24.631], [8.243, 6.261, 17.553], [4.698, 5.665, 20.864], [9.128, 10.383, 20.044], [9.785, 1.81, 20.774], [8.299, 8.122, 25.402], [8.586, 6.247, 22.865], [9.449, 5.173, 24.39], [5.966, 2.02, 23.402], [1.774, 10.285, 19.548], [2.99, 2.18, 23.754], [5.169, 5.461, 22.981], [0.415, 5.901, 19.443], [2.605, 5.086, 24.233], [3.254, 0.063, 24.995], [8.758, 9.077, 22.921], [6.661, 3.942, 23.248], [9.84, 3.748, 20.705], [3.709, 9.803, 22.614], [6.502, 0.152, 21.218], [10.532, 6.833, 24.876], [4.448, 9.0, 24.465], [6.692, 7.459, 18.712], [5.331, 5.526, 16.152], [4.906, 3.721, 25.31], [5.767, 0.081, 24.956], [8.294, 3.361, 24.294], [8.702, 7.307, 20.11], [0.453, 7.253, 21.648], [9.524, 5.581, 21.148], [3.124, 8.829, 20.051], [9.66, 1.866, 24.172], [8.247, 2.083, 19.467], [0.481, 0.416, 24.783], [2.302, 3.802, 21.397], [7.483, 0.304, 18.828], [7.103, 0.181, 23.33], [1.995, 7.171, 20.188], [3.201, 5.679, 19.469], [3.152, 7.414, 24.691], [1.962, 0.284, 23.262], [3.605, 0.758, 19.76], [1.569, 6.891, 23.484], [6.074, 8.835, 23.062], [0.619, 1.913, 22.661], [10.774, 5.126, 22.814], [1.111, 8.86, 23.598], [1.093, 1.648, 19.766], [7.343, 4.357, 21.475], [5.581, 10.206, 15.659], [2.321, 7.97, 15.397], [7.816, 0.89, 16.873], [5.171, 4.788, 12.89], [5.296, 3.733, 14.78], [0.21, 5.939, 14.267], [2.084, 6.674, 13.833], [4.422, 10.535, 17.51], [6.661, 3.543, 19.312], [10.342, 2.967, 13.337], [5.67, 6.421, 14.282], [8.752, 1.284, 12.946], [9.831, 1.077, 14.91], [9.869, 4.896, 12.442], [2.113, 7.306, 17.919], [1.237, 2.994, 15.628], [7.709, 9.682, 14.062], [0.511, 8.624, 19.431], [8.131, 5.672, 13.506], [8.9, 9.727, 15.97], [10.634, 8.585, 16.746], [5.556, 7.204, 17.129], [5.852, 1.639, 18.193], [10.707, 5.794, 16.895], [3.164, 3.197, 15.062], [6.246, 2.216, 16.126], [1.934, 5.164, 17.826], [9.154, 5.661, 15.627], [2.462, 3.332, 18.221], [7.296, 7.53, 13.616], [9.098, 3.604, 15.532], [6.452, 4.046, 17.015]]}, "notes_on_the_results": {"known_limit": "Where our DFT code holds a lanthanide's 4f shell in the core, it uses pslibrary's PAW files with an added f projector. That projector was set by agreement with VASP, so a repeat in VASP isn't wholly independent. "}, "run_times": ["melt and quench of 2 cells with the learned potential PET-MAD, 64 runs (177 atoms): 2,281 to 5,021 s each on 4 vCPUs (AMD EPYC, Intel Xeon).", "r²SCAN relaxation in our DFT code, 128 runs (177 atoms): 111 to 1,542 s each on 16 vCPUs (AMD EPYC, Intel Xeon).", "HSE06 single point in our DFT code, 4 runs (177 atoms): 526 to 774 s each on 16 vCPUs (AMD EPYC)."]}